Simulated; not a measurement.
{"formula": "TiBO3", "space_group": "C2/c", "property": "orbital make-up of the electronic states", "method": {"name": "r²SCAN+U (U = 1.4 eV on Ti), with Löwdin's projections of the states", "program": "our DFT code", "known_error": "In our tests on eleven compounds of Cr to Ni, VASP's U, which acts on other orbitals than our DFT code's, gave the d states 1 to 9 points more of the valence edge, in one made the lowest empty state another band's, and moved the d states' centre up by up to 0.4 eV and the anion's p down by up to 0.6 in the five where those were compared, while another choice of orbitals often changes a share by 10 to 60% of itself."}, "notes": ["Our DFT code projects the states on free atoms' orbitals, made orthogonal by Löwdin's method, and our own script averages over energy, so counts and shares are approximate.", "A shell's centre is the mean energy of the middle 80% of its filled states, over all its element's atoms, and its marks are the means around their 10% and 90% points. Its count includes its share of the bonds, so a formally empty shell has one too.", "What a shell has below the lowest energy that is counted, as in the 2s bands of N, O and F, is left out, so its count can be short.", "Energies are from the valence-band top, and states are counted down to −12 eV. A shell may have gaps between its marks, so its centre is a mean and needn't be a level. Weight in a distant band can pull a mark far out, and the centre too.", "The U lowers the filled states of the shell that it acts on and raises the empty ones, so these figures depend on its size.", "The shares of the highest filled and the lowest empty state are means over any states that are degenerate with them. Those within 0.3 eV can differ, since a flatter band nearby can outweigh that state.", "The rest of the states lies in shells that aren't named, such as most elements' outer s, or in no orbital, as between the atoms. Most metals' empty p shells aren't projected on, so their neighbours' counts and shares take in part of that weight.", "The remaining notes are on the crystal's structure and ground state.", "r²SCAN+U can choose the wrong magnetic order, or give one to a crystal that really has none.", "A U can give moments to a compound with one d electron that really has none, as it does the metal SrVO₃, and VO₂, whose ions really pair.", "With a U, an order of the d orbitals can distort a crystal far more than it really does."], "caution": "The crystal's structure or ground state is in some doubt; see the notes after the results.", "values": {"filled_shells": {"Ti 3d": {"electrons_per_atom": 2.0, "centre_eV": -3.17, "lower_mark_eV": -7.7, "upper_mark_eV": -0.2}, "B 2p": {"electrons_per_atom": 1.0, "centre_eV": -7.1, "lower_mark_eV": -8.0, "upper_mark_eV": -5.1}, "O 2p": {"electrons_per_atom": 5.0, "centre_eV": -5.38, "lower_mark_eV": -8.2, "upper_mark_eV": -3.2}}, "shares_within_0.3_eV_of_the_valence_band_top_percent": {"Ti 3d": 85, "O 2p": 12, "B 2p": 1, "the rest": 1}, "shares_within_0.3_eV_of_the_conduction_band_bottom_percent": {"Ti 3d": 94, "O 2p": 4, "B 2p": 1, "the rest": 1}, "shares_of_the_highest_filled_state_percent": {"Ti 3d": 82, "O 2p": 16, "B 2p": 1, "the rest": 1}, "shares_of_the_lowest_empty_state_percent": {"Ti 3d": 99}, "other_spins_edge_below_the_valence_band_top_eV": 2.69, "other_spins_edge_above_the_conduction_band_bottom_eV": 0.52, "top_and_bottom_have_opposite_spins": false}, "structure": {"cell": {"a": 8.184, "b": 4.633, "c": 5.675, "beta": 118.16}, "sites": [["Ti", "4c", 0.25, 0.25, 0], ["B", "4e", 0, 0.2503, 0.25], ["O", "4e", 0, 0.5468, 0.25], ["O", "8f", 0.1458, 0.0997, 0.2514]], "relaxed_in": "r²SCAN+U (U = 1.4 eV on Ti)", "starting_structure": "a measured one from the Crystallography Open Database"}, "ground_state": {"method": "r²SCAN+U", "program": "our DFT code", "energy_above_hull_meV_per_atom": 0, "magnetic_order": "ferromagnetic", "kind_of_order_is_decided_in_this_method": false}, "notes_on_the_results": {"notes": ["The remaining notes are on the crystal's structure and ground state.", "The crystal's relaxation began in space group R-3c with 10 atoms in the primitive cell, and didn't keep that symmetry.", "The magnetic order is undecided, since the lowest states are too close to rank with confidence.", "The gap depends on the order: in r²SCAN+U and on the same k-points, another state, with opposed spins and no net moment, has a gap that is 0.28 eV wider.", "The electrons with a U may settle in several states, and this is the lowest that a search found in this cell."]}, "run_times": {"this_property": ["Our DFT code, r²SCAN+U single point with density of states (10 atoms, 245 k-points, 2,475-point k-mesh for the density of states, spin-polarised): 62 s on 16 vCPUs (AMD EPYC)."]}}